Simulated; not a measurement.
{"defect": "interstitial Ga", "place": "1.0 Å into the amorphous InGaZn₄O₇ from interface 1, amorphous InGaZn₄O₇ under amorphous Al₂O₃", "stack": "amorphous Al₂O₃ on amorphous InGaZn₄O₇", "series": ["interstitial Ga in a stack of amorphous Al₂O₃ on amorphous InGaZn₄O₇, by its depth at interface 1, amorphous InGaZn₄O₇ under amorphous Al₂O₃"], "model": "The clean cell has 273 atoms and is 11.0 × 11.0 Å in the plane. It repeats 14 Å of amorphous InGaZn₄O₇ and 11 Å of amorphous Al₂O₃, with no vacuum. The periodic stack has 14 Å of amorphous InGaZn₄O₇ and 11 Å of amorphous Al₂O₃, with two abrupt interfaces and no hydrogen. Both glasses were melted and quenched together, with walls to keep their cations from mixing, on the learned potential NEP89, and then annealed on the learned potential PET-MAD, while a restraint kept the layers from polarising along the normal. This one was chosen from 10 that r²SCAN relaxed, by their energies, gaps, built-in fields and odd coordinations. r²SCAN aged it by keeping whichever of 490 local disturbances lowered it, and relaxed its atoms and its period at a fixed area. The disorder of so small a cell leaves a built-in field of about 0.6 V/nm in the amorphous Al₂O₃, in r²SCAN. It is one model of many possible local structures.", "method": "Plane-wave PAW DFT in our DFT code, with waves that fade out about a cutoff of 510 eV and end at 561, the one k-point (¼, ¼, ¼) and 0.01 eV of Gaussian smearing. The meta-GGA r²SCAN and the screened hybrid HSE06 each relaxed all the atoms, at a fixed lattice. The learned potential PET-MAD, which knows no charge, relaxed 124 starts near this site and proposed 32 forms. Rough neutral single points, and then the relaxed states' orbitals, suggested which charges could be stable with the Fermi level between about -0.1 and 4.1 eV on HSE06's scale below. No charge past ±4 was tried, nor past ±2 in a cell that differs from the clean one only by an O atom or an added H. r²SCAN relaxed the likeliest forms, and some that were built by rule, with the charge +3, +2, +1 or 0. In each charge that it held, it also relaxed any new form among the lowest two that another learned potential found from those forms and 32 or more distortions. That search had two rounds, whose starts and forms are counted together, repeats included. The second had more and other distortions, and handed up to twice as many forms to r²SCAN. HSE06 relaxed the lowest of them and further starts, with the charge +3, +2 or +1. Each charge's lowest state was then solved again, in every functional, with a free spin and a search for lower electronic states. A charge counts only if it stays at the defect. Its periodic images are removed by this study's own solution of Komsa and Pasquarello's model, with a Gaussian charge and a fitted dipole between layers of calculated permittivity, lined up at the far atoms. As a check, HSE06 relaxed each state again in a cell of twice the area, without that search. A layer's band edges are calculated apart, in the same functional on a k-mesh, and lined up by the potential at its inner atoms. They are the bulk material's, and lack a thin layer's confinement, though a monolayer's are those of the lone sheet. A crystal's have r²SCAN's shift from spin–orbit coupling, which nothing else has, and a glass's lie in the tails of its bands. No energy has vibrations or temperature.", "known_errors": "Against 10 measured levels of dangling bonds at Si and SiC under SiO₂, HSE06 was 0.58 eV off on average (28% of the gap). That failed our check, as it did no better between like cases than predicting no change. On Si its +1/0 levels were on average 0.31 eV too low (28%), and its 0/−1 levels 0.13 eV too high (12%). On SiC those of a C adatom over a second-layer C, which may not be the measured centre, were 2.01 eV too high (62%). Against 46 measured levels of main-group defects in bulk crystals, placed in the middle of such stacks' channels, HSE06 gave a value for 43, and was 0.13 eV off on average (7% of the gap). That missed our marks, but beat predicting no change between like cases. Against 24 measured levels of transition metals placed likewise, HSE06 was 0.18 eV off on average (13% of the gap). That passed our check. Against 9 measured levels in insulators, which are less surely assigned, HSE06 gave a value for 7, and was 0.54 eV off on average (8% of the insulator's calculated gap), mostly too low. That missed our marks, but beat predicting no change between like cases. Against 36 measured valence offsets at insulators, HSE06 was 0.73 eV off on average (36% of their size), mostly too low. That missed our marks, but beat predicting no change between like cases. HSE06's isotropic hyperfine couplings were a median of 22% from 9 measured ones. That missed our marks, but beat predicting no change between like cases. A 4×4 k-mesh moved r²SCAN's formation energies of seven defects by up to 0.03 eV (about 1%) in a stack on Si that is 12 Å wide, and a Si vacancy's by 0.18 eV (about 5%) in one of 11 Å. The search for forms had one round unless the method says two, and it can miss a lower one, above all in a glass. After one round, a harder search put some charge over 0.1 eV lower in r²SCAN in 18 of 70 random defects, by 0.55 eV on average (19% of those formation energies) and up to 1.3. After two, a third round did so in 8 of 50 others, by 0.47 eV on average (23% of those formation energies) and up to 1.0. A state with fewer than two unpaired electrons had our DFT code's light search for lower electronic states, and its standard one lowered none of 180 such states. In 139 defects, VASP's r²SCAN levels on the same structures differed by 0.02 eV on average (0.8% of the first layer's HSE06 gap).", "notes": ["In HSE06 these atoms have left their sites in the clean stack, by up to 2.0 Å: in charge +3, +2 and +1, Ga4. The energies and levels of such a charge include that rearrangement.", "In HSE06's charge +2 and +1 the stack has rebonded well beyond the defect, and an atom over 5 Å away has moved by over 1 Å. Its energy and levels include that rearrangement.", "In HSE06's charge +3, +2 and +1 the added atom has displaced one of the stack's own, which leaves Ga4 as the interstitial. ", "The defect may have further levels in its own layer's wider gap, since a charge whose orbital lies in the bands of amorphous InGaZn₄O₇ can't be kept on it here.", "In HSE06 the valence band of amorphous Al₂O₃ reaches into the gap of amorphous InGaZn₄O₇, to 0.11 eV, so a level or a Fermi level under that lies in that band.", "At a level outside the gap of amorphous InGaZn₄O₇, one of the two charges would in time give its carrier to those bands. It stays at the defect here, since this thin cell's gap is wider or its own atoms hold it."], "conventions": "Edges, levels and orbitals count from each functional's own valence edge of amorphous InGaZn₄O₇, where that layer comes nearest to the defect. A formation energy has the Fermi level there, and exchanges atoms with α-Ga. A solid element has its r²SCAN structure, a dense k-mesh, and no spin unless it's Cr, Mn, Fe, Co or Ni. A hybrid's energy for a metal is a doubtful zero, as the program often warned there of an unstable state, and its search lowered Co and Ni by 0.1 to 0.3 eV an atom. Atoms keep their numbers in the clean stack. The near atoms' places count from the defect's centre, with z across the layers. Each is at its periodic image nearest that, so a bond may cross the cell's edge. An IAO charge is an atom's charge in our DFT code's intrinsic atomic orbitals. A distortion includes any shift of whole layers against each other, which so small a cell can exaggerate.", "band_edges_eV": {"HSE06": {"amorphous InGaZn₄O₇": {"valence": 0.0, "conduction": 2.47}, "amorphous Al₂O₃": {"valence": 0.11, "conduction": 5.55}}, "HISS": {"amorphous InGaZn₄O₇": {"valence": 0.0, "conduction": 3.4}, "amorphous Al₂O₃": {"valence": 0.02, "conduction": 6.53}}, "TASK": {"amorphous InGaZn₄O₇": {"valence": 0.0, "conduction": 2.25}, "amorphous Al₂O₃": {"valence": -0.02, "conduction": 6.09}}, "r²SCAN": {"amorphous InGaZn₄O₇": {"valence": 0.0, "conduction": 1.32}, "amorphous Al₂O₃": {"valence": 0.06, "conduction": 4.44}}}, "lowest held charges as the Fermi level rises through the gap of amorphous InGaZn₄O₇": {"HSE06": ["+3"], "HISS": ["+3"], "TASK": ["+3", "+1"], "r²SCAN": ["+3"]}, "charge_transition_levels": [{"charges": "+3/+2", "eV": {"HSE06": 3.77, "HISS": 4.37, "TASK": 3.1, "r²SCAN": 2.82}, "against amorphous InGaZn₄O₇": {"over the conduction edge": ["HSE06", "HISS", "TASK", "r²SCAN"]}, "in_HSE06": {"both_charges_can_be_the_lowest": false, "mass_weighted_distortion_angstrom_root_u": 14.4, "note": "The two charges differ in their bonds, so the distortion and any relaxation energy include that rebonding, which may have a barrier.", "from the edges of amorphous InGaZn₄O₇, eV": {"over_valence": 3.77, "under_conduction": -1.3}, "from the edges of amorphous Al₂O₃, eV": {"over_valence": 3.66, "under_conduction": 1.77}, "at the fixed atoms of charge +2": {"vertical_level_eV": 0.34, "relaxation_energy_eV": 3.44}, "eV in a cell of twice the area": 3.59}}, {"charges": "+3/+1", "eV": {"HSE06": 2.91, "HISS": 3.45, "TASK": 2.24, "r²SCAN": 2.04}, "against amorphous InGaZn₄O₇": {"over the conduction edge": ["HSE06", "HISS", "r²SCAN"], "in the gap": ["TASK"]}, "in_HSE06": {"both_charges_can_be_the_lowest": true, "mass_weighted_distortion_angstrom_root_u": 15.8, "note": "The two charges differ in their bonds, so the distortion and any relaxation energy include that rebonding, which may have a barrier.", "from the edges of amorphous InGaZn₄O₇, eV": {"over_valence": 2.91, "under_conduction": -0.44}, "from the edges of amorphous Al₂O₃, eV": {"over_valence": 2.8, "under_conduction": 2.64}, "eV in a cell of twice the area": 2.81}}, {"charges": "+2/+1", "eV": {"HSE06": 2.04, "HISS": 2.53, "TASK": 1.38, "r²SCAN": 1.25}, "against amorphous InGaZn₄O₇": {"in the gap": ["HSE06", "HISS", "TASK", "r²SCAN"]}, "in_HSE06": {"both_charges_can_be_the_lowest": false, "mass_weighted_distortion_angstrom_root_u": 4.2, "from the edges of amorphous InGaZn₄O₇, eV": {"over_valence": 2.04, "under_conduction": 0.43}, "from the edges of amorphous Al₂O₃, eV": {"over_valence": 1.93, "under_conduction": 3.51}, "at the fixed atoms of charge +1": {"vertical_level_eV": 0.79, "relaxation_energy_eV": 1.26}, "eV in a cell of twice the area": 2.02}}], "U = E(q+1) + E(q−1) − 2E(q), in eV, by q": {"+2": {"HSE06": -1.73, "HISS": -1.83, "TASK": -1.72, "r²SCAN": -1.58}}, "charge_states": [{"charge": "+3", "formation_energy_eV": {"HSE06": -7.8, "HISS": -9.63, "r²SCAN": -5.24}, "in_HSE06": {"net_spin_moment_mu_B": 0, "atoms": [{"atom": "Ga274", "bonds_angstrom": {"O115": 1.827, "O104": 1.879, "O215": 1.904, "O77": 1.964, "O252": 2.199}, "iao_charge": 1.12}, {"atom": "Ga3", "bonds_angstrom": {"O259": 1.819, "O102": 1.848, "O88": 1.858, "O140": 1.915}, "bond_angles_degrees": [88.3, 96.3, 105.5, 113.6, 117.4, 132.7], "iao_charge": 0.98, "iao_charge_in_the_clean_stack": 0.97}, {"atom": "O77", "bonds_angstrom": {"Ga4": 1.842, "Ga9": 1.906, "Ga274": 1.964}, "bond_angles_degrees": [111.6, 112.6, 115.7], "iao_charge": -0.75, "iao_charge_in_the_clean_stack": -0.79}, {"atom": "Ga4", "bonds_angstrom": {"O114": 1.828, "O77": 1.842, "O81": 1.858, "O248": 1.861}, "bond_angles_degrees": [99.6, 106.8, 107.6, 108.8, 112.3, 120.2], "iao_charge": 1.12, "iao_charge_in_the_clean_stack": 1.13}, {"atom": "O115", "bonds_angstrom": {"Al188": 1.715, "Al181": 1.82, "Ga274": 1.827}, "bond_angles_degrees": [106.5, 109.8, 140.8], "iao_charge": -0.86, "iao_charge_in_the_clean_stack": -0.84}, {"atom": "O215", "bonds_angstrom": {"Al168": 1.879, "Ga274": 1.904, "Zn52": 2.0, "Zn34": 2.119}, "bond_angles_degrees": [92.4, 101.0, 104.3, 114.4, 119.6, 124.2], "iao_charge": -1.0, "iao_charge_in_the_clean_stack": -1.01}, {"atom": "Ga9", "bonds_angstrom": {"O247": 1.787, "O258": 1.795, "O237": 1.904, "O77": 1.906}, "bond_angles_degrees": [91.7, 93.5, 106.0, 113.4, 117.4, 135.0], "iao_charge": 1.09, "iao_charge_in_the_clean_stack": 1.06}, {"atom": "O104", "bonds_angstrom": {"Al186": 1.781, "Ga274": 1.879, "Zn38": 1.919}, "bond_angles_degrees": [104.4, 115.7, 117.0], "iao_charge": -0.96, "iao_charge_in_the_clean_stack": -1.06}], "new_bonds_angstrom": {"Ga4–O81": 1.86, "Ga4–O114": 1.83, "Zn62–O219": 2.11, "O77–Ga274": 1.96, "O104–Ga274": 1.88, "O115–Ga274": 1.83, "O215–Ga274": 1.9, "O252–Ga274": 2.2}, "broken_bonds_angstrom": {"Ga3–O77": 2.81, "Ga4–O115": 3.19, "Ga4–O215": 3.66, "Ga9–O104": 2.71, "Zn24–O104": 3.16, "Zn62–O114": 2.94, "Zn64–O219": 3.14}, "largest_move_of_a_host_atom_angstrom": {"within 5 Å": 1.88, "beyond": 0.95}, "included_correction_for_periodic_images_eV": 0.29, "near_atoms_angstrom": {"Ga274": [-0.14, -0.07, 0.13], "O104": [1.64, 0.51, -0.02], "O77": [0.18, -1.13, -1.49], "O215": [-1.79, 0.77, -0.32], "O115": [-0.27, -1.47, 1.3], "O252": [-0.58, 0.85, 2.08], "Zn38": [1.52, 2.17, -0.97], "Al186": [2.58, 0.5, 1.49], "Al168": [-2.27, 1.51, 1.34], "Al181": [-0.12, -0.77, 2.97], "Ga9": [2.02, -1.55, -1.74], "Ga4": [-0.98, -2.55, -1.61], "Zn52": [-1.7, 1.95, -1.93], "O118": [-0.2, 3.01, -1.17], "O102": [1.31, 1.39, -2.83], "Al188": [-0.05, -3.17, 1.36], "Al164": [0.5, 2.03, 2.89], "O247": [2.97, -1.97, -0.29], "O261": [2.08, 2.15, 2.04], "Zn34": [-3.64, -0.24, -0.51], "O259": [-1.57, 0.47, -3.3], "O114": [-0.97, -3.59, -0.11], "O248": [-2.7, -1.86, -1.78], "Ga3": [0.15, 0.39, -3.86], "O237": [3.51, -0.65, -2.52], "O258": [1.68, -2.95, -2.8], "O81": [-0.95, -3.66, -3.1], "O140": [0.33, -1.31, -4.73], "O88": [0.57, 1.2, -5.48]}}, "change of HSE06's formation energy in a cell of twice the area, eV": 0.13}, {"charge": "+2", "formation_energy_eV": {"HSE06": -4.03, "HISS": -5.26, "r²SCAN": -2.41}, "in_HSE06": {"net_spin_moment_mu_B": 1, "atoms": [{"atom": "Ga274", "bonds_angstrom": {"O115": 1.848, "O215": 1.924, "O77": 1.947, "Zn38": 2.639}, "bond_angles_degrees": [93.2, 96.5, 102.1, 106.7, 114.0, 137.8], "iao_charge": 0.71}, {"atom": "Ga3", "bonds_angstrom": {"O259": 1.82, "O102": 1.833, "O88": 1.857, "O140": 1.925}, "bond_angles_degrees": [88.8, 97.2, 106.2, 111.2, 117.2, 133.8], "iao_charge": 0.97, "iao_charge_in_the_clean_stack": 0.97}, {"atom": "O77", "bonds_angstrom": {"Ga4": 1.852, "Ga9": 1.935, "Ga274": 1.947}, "bond_angles_degrees": [113.0, 113.9, 118.5], "iao_charge": -0.75, "iao_charge_in_the_clean_stack": -0.79}, {"atom": "Ga4", "bonds_angstrom": {"O114": 1.841, "O77": 1.852, "O81": 1.854, "O248": 1.865}, "bond_angles_degrees": [98.1, 102.9, 108.9, 110.1, 111.4, 122.8], "iao_charge": 1.11, "iao_charge_in_the_clean_stack": 1.13}, {"atom": "O115", "bonds_angstrom": {"Al188": 1.721, "Al181": 1.79, "Ga274": 1.848}, "bond_angles_degrees": [107.1, 115.2, 137.6], "iao_charge": -0.84, "iao_charge_in_the_clean_stack": -0.84}, {"atom": "O215", "bonds_angstrom": {"Al168": 1.87, "Ga274": 1.924, "Zn52": 1.996, "Zn34": 2.088}, "bond_angles_degrees": [96.3, 102.5, 105.7, 109.3, 119.8, 124.0], "iao_charge": -1.01, "iao_charge_in_the_clean_stack": -1.01}, {"atom": "Ga9", "bonds_angstrom": {"O247": 1.779, "O258": 1.78, "O237": 1.865, "O77": 1.935}, "bond_angles_degrees": [92.1, 95.5, 109.6, 110.3, 119.2, 132.5], "iao_charge": 1.08, "iao_charge_in_the_clean_stack": 1.06}, {"atom": "O104", "bonds_angstrom": {"Al186": 1.811, "Zn38": 1.909, "Zn24": 2.037, "Al146": 2.202}, "bond_angles_degrees": [94.6, 94.9, 96.8, 99.0, 106.6, 152.0], "iao_charge": -1.08, "iao_charge_in_the_clean_stack": -1.06}], "new_bonds_angstrom": {"Ga4–O81": 1.85, "Ga4–O114": 1.84, "Zn38–Ga274": 2.64, "Zn53–O255": 2.1, "Zn62–O219": 2.08, "O77–Ga274": 1.95, "O87–Al192": 2.07, "O101–Al186": 1.93, "O104–Al146": 2.2, "O115–Ga274": 1.85, "Al179–O230": 2.05, "O215–Ga274": 1.92}, "broken_bonds_angstrom": {"Ga3–O77": 2.8, "Ga4–O115": 3.3, "Ga4–O215": 3.73, "Ga9–O104": 3.18, "Zn53–O119": 3.36, "Zn62–O114": 3.04, "Zn64–O219": 3.08, "O101–Al149": 2.64, "Al181–O230": 2.97}, "largest_move_of_a_host_atom_angstrom": {"within 5 Å": 1.96, "beyond": 1.04}, "hirshfeld_spins": {"Ga274": 0.4, "Zn38": 0.15, "O104": 0.07}, "hyperfine_couplings_MHz": [{"atom": "Ga274", "isotope": "Ga-69", "isotropic": 3583.6, "principal_values": [3497.0, 3498.0, 3755.7]}, {"atom": "O77", "isotope": "O-17", "isotropic": -72.6, "principal_values": [-89.0, -64.6, -64.3]}, {"atom": "O215", "isotope": "O-17", "isotropic": -47.1, "principal_values": [-67.5, -37.0, -36.8]}, {"atom": "O104", "isotope": "O-17", "isotropic": -36.0, "principal_values": [-59.5, -24.3, -24.1]}], "localised_orbitals": [{"eV": 0.9, "spin": "up", "filling": 1.0, "share_on_the_near_atoms": 0.89, "largest_shares": {"Ga274": 0.36, "Zn38": 0.13, "O104": 0.08, "O118": 0.06}}, {"eV": 2.88, "spin": "down", "filling": 0.0, "share_on_the_near_atoms": 0.65, "largest_shares": {"Ga274": 0.27, "Zn38": 0.1, "O104": 0.05, "O215": 0.04}}], "included_correction_for_periodic_images_eV": 0.1, "near_atoms_angstrom": {"Ga274": [-0.11, -0.04, 0.01], "O115": [-0.11, -1.37, 1.28], "O77": [0.25, -1.2, -1.52], "O215": [-1.83, 0.76, -0.3], "O252": [-0.73, 0.81, 2.26], "Zn38": [1.53, 1.84, -0.85], "Al168": [-2.23, 1.52, 1.37], "Al181": [-0.35, -0.81, 2.97], "Zn52": [-1.61, 1.93, -1.9], "O118": [-0.09, 2.96, -1.14], "Ga4": [-0.95, -2.6, -1.66], "O104": [3.11, 0.9, -0.37], "Ga9": [2.08, -1.69, -1.9], "O102": [1.28, 1.29, -2.81], "O261": [1.83, 2.18, 1.78], "Al188": [-0.02, -3.09, 1.33], "Al164": [0.39, 2.07, 2.8], "O247": [2.95, -2.03, -0.38], "Al186": [3.2, 0.93, 1.44], "Zn34": [-3.61, -0.33, -0.47], "O259": [-1.57, 0.43, -3.27], "O114": [-0.99, -3.55, -0.08], "O248": [-2.68, -1.91, -1.77], "Ga3": [0.14, 0.32, -3.87], "O237": [3.49, -0.78, -2.71], "Zn24": [4.42, -0.65, -0.58], "O258": [1.57, -3.05, -2.93], "O81": [-1.02, -3.73, -3.13], "O140": [0.28, -1.38, -4.78], "Al146": [4.58, 2.52, -0.63], "O88": [0.54, 1.16, -5.48]}}, "change of HSE06's formation energy in a cell of twice the area, eV": -0.05}, {"charge": "+1", "formation_energy_eV": {"HSE06": -1.99, "HISS": -2.72, "r²SCAN": -1.16}, "in_HSE06": {"net_spin_moment_mu_B": 0, "atoms": [{"atom": "Ga274", "bonds_angstrom": {"O115": 1.884, "O215": 2.041, "O77": 2.054, "Zn38": 2.339}, "bond_angles_degrees": [95.1, 95.7, 103.2, 104.9, 106.1, 143.8], "iao_charge": 0.35}, {"atom": "Ga3", "bonds_angstrom": {"O259": 1.819, "O102": 1.827, "O88": 1.873, "O140": 1.928}, "bond_angles_degrees": [87.7, 96.3, 106.1, 113.6, 115.9, 133.0], "iao_charge": 0.97, "iao_charge_in_the_clean_stack": 0.97}, {"atom": "O77", "bonds_angstrom": {"Ga4": 1.825, "Ga9": 1.908, "Ga274": 2.054}, "bond_angles_degrees": [110.7, 113.8, 119.1], "iao_charge": -0.76, "iao_charge_in_the_clean_stack": -0.79}, {"atom": "Ga4", "bonds_angstrom": {"O77": 1.825, "O114": 1.837, "O248": 1.85, "O81": 1.865}, "bond_angles_degrees": [99.3, 104.4, 110.3, 111.5, 112.4, 117.4], "iao_charge": 1.1, "iao_charge_in_the_clean_stack": 1.13}, {"atom": "O115", "bonds_angstrom": {"Al188": 1.713, "Al181": 1.779, "Ga274": 1.884}, "bond_angles_degrees": [107.5, 115.0, 137.0], "iao_charge": -0.85, "iao_charge_in_the_clean_stack": -0.84}, {"atom": "O215", "bonds_angstrom": {"Al168": 1.851, "Zn52": 1.971, "Zn34": 2.011, "Ga274": 2.041}, "bond_angles_degrees": [97.9, 100.7, 101.7, 111.7, 120.0, 126.1], "iao_charge": -1.05, "iao_charge_in_the_clean_stack": -1.01}, {"atom": "Ga9", "bonds_angstrom": {"O247": 1.778, "O258": 1.78, "O237": 1.88, "O77": 1.908}, "bond_angles_degrees": [93.7, 94.8, 104.2, 112.7, 119.6, 134.0], "iao_charge": 1.08, "iao_charge_in_the_clean_stack": 1.06}, {"atom": "O104", "bonds_angstrom": {"Al186": 1.833, "Zn38": 1.959, "Al146": 1.989, "Zn24": 2.03}, "bond_angles_degrees": [94.6, 98.8, 101.6, 101.6, 109.9, 141.5], "iao_charge": -1.09, "iao_charge_in_the_clean_stack": -1.06}], "new_bonds_angstrom": {"Ga4–O81": 1.86, "Ga4–O114": 1.84, "Zn38–Ga274": 2.34, "Zn53–O255": 2.07, "Zn62–O219": 2.07, "O77–Ga274": 2.05, "O87–Al192": 2.1, "O101–Al186": 1.93, "O104–Al146": 1.99, "O115–Ga274": 1.88, "Al179–O230": 2.03, "O215–Ga274": 2.04}, "broken_bonds_angstrom": {"Ga3–O77": 2.76, "Ga4–O115": 3.29, "Ga4–O215": 3.76, "Ga9–O104": 3.29, "Zn38–O269": 2.48, "Zn53–O119": 3.39, "Zn62–O114": 3.07, "Zn64–O219": 3.06, "O101–Al149": 2.56, "Al181–O230": 3.02}, "largest_move_of_a_host_atom_angstrom": {"within 5 Å": 1.98, "beyond": 1.07}, "localised_orbitals": [{"eV": 1.36, "spin": "both", "filling": 1.0, "share_on_the_near_atoms": 0.88, "largest_shares": {"Ga274": 0.32, "Zn38": 0.18, "O104": 0.07, "O118": 0.06}}], "included_correction_for_periodic_images_eV": -0.05, "near_atoms_angstrom": {"Ga274": [0.0, 0.0, 0.0], "O115": [-0.19, -1.36, 1.29], "O215": [-1.87, 0.76, -0.3], "O77": [0.25, -1.28, -1.59], "Zn38": [1.45, 1.65, -0.8], "O252": [-0.78, 0.83, 2.33], "Al168": [-2.21, 1.51, 1.36], "Al181": [-0.39, -0.8, 2.96], "Zn52": [-1.59, 1.91, -1.87], "Ga4": [-0.97, -2.63, -1.64], "Ga9": [2.1, -1.68, -1.85], "O118": [-0.08, 3.04, -1.22], "Al188": [-0.03, -3.07, 1.33], "O102": [1.33, 1.29, -2.84], "O261": [1.87, 2.23, 1.83], "O104": [3.26, 1.03, -0.39], "Al164": [0.38, 2.09, 2.78], "O247": [2.96, -1.95, -0.32], "Zn34": [-3.57, -0.31, -0.46], "O259": [-1.56, 0.42, -3.28], "Al186": [3.23, 0.97, 1.44], "O114": [-1.0, -3.57, -0.06], "O248": [-2.68, -1.95, -1.81], "Ga3": [0.17, 0.31, -3.85], "O237": [3.52, -0.78, -2.68], "Zn24": [4.46, -0.6, -0.58], "O258": [1.76, -3.06, -2.93], "O140": [0.33, -1.38, -4.76], "O81": [-0.95, -3.75, -3.13], "Al146": [4.56, 2.52, -0.62], "O88": [0.56, 1.14, -5.48]}}, "change of HSE06's formation energy in a cell of twice the area, eV": -0.08, "higher_forms_without_the_electronic_search": {"r²SCAN": [{"eV_higher": 0.46, "net_spin_moment_mu_B": 0, "new_bonds_angstrom": {"Ga4–O81": 1.89, "Ga4–O114": 1.86, "Zn38–Ga274": 2.3, "Zn53–O255": 2.09, "Zn62–O219": 2.07, "O87–Al192": 2.04, "O101–Al186": 1.87, "O104–Al146": 1.98, "O115–Ga274": 1.85, "O230–Ga274": 1.96, "O247–Ga274": 2.1}, "broken_bonds_angstrom": {"Ga4–O115": 3.37, "Ga4–O215": 3.79, "Ga9–O104": 3.46, "Zn24–O247": 2.46, "Zn38–O269": 3.04, "Zn53–O119": 3.33, "Zn62–O114": 3.09, "Zn64–O219": 3.01, "Al181–O230": 2.86}}, {"eV_higher": 0.69, "net_spin_moment_mu_B": 0, "new_bonds_angstrom": {"Ga4–O81": 1.89, "Ga4–O114": 1.89, "Ga4–Ga274": 2.33, "Zn38–O77": 2.16, "Zn53–O255": 2.12, "Zn62–O219": 2.08, "O77–Ga274": 1.87, "O87–Al192": 2.05, "O101–Al186": 1.93, "O104–Al146": 2.06, "O115–Ga274": 1.9, "Al179–O230": 2.01, "O215–Ga274": 1.9}, "broken_bonds_angstrom": {"Ga4–O77": 3.19, "Ga4–O115": 3.2, "Ga4–O215": 3.63, "Ga9–O104": 3.0, "Zn53–O119": 3.24, "Zn62–O114": 2.92, "Zn64–O219": 3.04, "O101–Al149": 2.63, "Al181–O230": 3.01}}, {"eV_higher": 1.04, "net_spin_moment_mu_B": 0, "new_bonds_angstrom": {"Zn24–O104": 1.99, "Zn38–Ga274": 2.35, "O87–Al192": 2.06, "O101–Al186": 1.84, "O104–Al146": 2.05, "O115–Ga274": 2.02, "Al181–O246": 2.17, "O230–Ga274": 1.88, "O247–Ga274": 2.04}, "broken_bonds_angstrom": {"Ga9–O104": 3.43, "Zn24–O247": 2.36, "Zn38–O269": 2.93, "O101–Al144": 2.3, "Al181–O230": 3.02}}]}}], "charges_tried_and_not_held": {"r²SCAN": {"0": "an electron lay in the stack's own empty states, wholly or in part"}}, "agreement_of_the_functionals": {"formation_energies_of_one_sign": "3 of 3"}, "run_times": ["r²SCAN relaxation in our DFT code, 25 runs (273 to 274 atoms): 41 to 1,439 s each on 16 vCPUs (AMD EPYC, AMD EPYC 9755, Intel Xeon, Intel Xeon 6975P-C).", "search of the defect's forms with the learned potential PET-MAD, 2 runs (274 atoms): 766 to 891 s each on 16 vCPUs (AMD EPYC).", "r²SCAN single point with a search for lower states in our DFT code, 4 runs (273 to 274 atoms): 156 to 283 s each on 16 vCPUs (AMD EPYC, Intel Xeon).", "r²SCAN rough single points on the proposed forms in our DFT code, 8 runs (274 atoms): 105 to 307 s each on 16 vCPUs (AMD EPYC, AMD EPYC 9755, Intel Xeon).", "relaxations with a learned potential, and not DFT, 6 runs (274 atoms): 10 to 18 s each on one shared H100.", "r²SCAN relaxation in our DFT code, 3 runs (273 to 274 atoms): 12 to 15 s each on one H100.", "HSE06 relaxation in our DFT code (273 atoms): 400 s on 16 vCPUs (AMD EPYC).", "HSE06 single point with a search for lower states in our DFT code (273 atoms): 607 s on 32 vCPUs (AMD EPYC).", "HSE06 relaxation in our DFT code, 6 runs (274 to 547 atoms): 18 to 107 s each on one H100.", "HSE06 single point with a search for lower states in our DFT code, 5 runs (274 atoms): 38 to 76 s each on one H100.", "HISS single point with a search for lower states in our DFT code, 3 runs (274 atoms): 52 to 55 s each on one H100.", "HISS single point with a search for lower states in our DFT code (273 atoms): 625 s on 32 vCPUs (AMD EPYC).", "TASK single point with a search for lower states in our DFT code, 3 runs (274 atoms): 13 to 15 s each on one H100.", "TASK single point with a search for lower states in our DFT code (273 atoms): 135 s on 16 vCPUs (AMD EPYC).", "HSE06 relaxation in our DFT code (546 atoms): 30 s on one H200."]}